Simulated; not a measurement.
{"formula": "KN2SO2F5", "space_group": "P2_1/m", "property": "band gap", "method": {"name": "HSE06, without phonons or spin–orbit coupling, but for the values that name the coupling", "program": "dft"}, "notes": ["HSE06's band edges were sought on its k-mesh, at points where the ground state's bands lie at or near their edges, and where its own levels pointed to a narrower gap. So a place that symmetry doesn't fix is usually taken from those bands, and is only rough.", "Coordinates of k are in the reciprocal axes of the conventional cell."], "values": {"band_gap_eV": 5.49, "gap_type": "indirect", "valence_top_at": "near k = (0.5, 0.39, −0.17)", "conduction_bottom_at": "near k = (0, 0.31, 0)", "least_direct_gap_eV": 5.54, "least_direct_gap_at": "near k = (0, 0.34, 0)", "band_gap_with_spin_orbit_eV": 5.49}, "structure": {"cell": {"a": 5.091, "b": 5.287, "c": 10.544, "beta": 101.68}, "sites": [["K", "2e", 0.0386, 0.25, 0.1545], ["N", "2e", 0.297, 0.25, 0.8305], ["N", "2e", 0.515, 0.25, 0.9227], ["S", "2e", 0.3283, 0.25, 0.6729], ["O", "2e", 0.4705, 0.25, 0.0352], ["O", "2e", 0.7504, 0.25, 0.9053], ["F", "2e", 0.3313, 0.25, 0.5224], ["F", "4f", 0.0993, 0.0368, 0.643], ["F", "4f", 0.4471, 0.5318, 0.3118]], "relaxed_in": "r²SCAN+rVV10", "starting_structure": "a measured one from the Crystallography Open Database"}, "ground_state": {"method": "r²SCAN+rVV10", "program": "dft", "energy_above_hull_meV_per_atom": 296, "band_gap_eV": 4.13, "magnetic_order": "none"}, "notes_on_the_results": {"notes": ["Spin–orbit coupling doesn't change the gap in r²SCAN on this structure, and so is taken not to change HSE06's."], "on_the_method": {"known_error": "In our tests on crystals other than halides to which it gave 4 to 6 eV, HSE06 missed 14 measured band gaps by 0.4 eV on average, nearly always too narrow, and 28 edges of absorption by as much, either way."}}, "run_times": {"this_property": ["HSE06 single point with band energies (22 atoms, 24 k-points, bands at 7 k-points): 27 s on 16 vCPUs (AMD EPYC).", "r²SCAN single point (22 atoms, 36 k-points): 10 s on 4 vCPUs (AMD EPYC).", "r²SCAN single point (22 atoms, 144 k-points): 12 s on 16 vCPUs (AMD EPYC).", "r²SCAN single point with band energies, 2 runs (22 atoms, 36 k-points): 10 s (bands at 25 k-points) and 11 s (bands at 66 k-points) on 16 vCPUs (AMD EPYC).", "r²SCAN+SOC single point with band energies (22 atoms, 36 k-points, with a search for the band edges over many further k-points): 14 s on 16 vCPUs (AMD EPYC).", "Together these used 20 vCPU-minutes.", "Of these, the runs added for a study of the band edges with spin–orbit coupling (methods run: r²SCAN, r²SCAN+SOC) used 13 vCPU-minutes.", "A calculation may also rest on runs that weren't added for it."]}}